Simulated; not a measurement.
{"material": "amorphous Zr₅₄Hf₃₈Ba₈ oxide", "nominal_atomic_percent": {"Ba": 2.74, "Hf": 13.01, "O": 65.75, "Zr": 18.49}, "how_its_cells_were_made": "The learned potential PET-MAD-S 1.6 cooled 6 melts of about 100 atoms (starting temperature 4300 to 4500 K) at 94 to 99 K/ps, with its pressure corrected to DFT's, to 45% of their starting temperature, and then to 300 K in a few ps. VASP, in r²SCAN+rVV10 without spin, then relaxed each glass's atoms and volume at 0 K. Springs kept the hot anions from pairing. So fast a quench leaves more disorder than a real glass has, and the composition may really crystallise or unmix.", "cell": "Number 1 of 6. One cell's values scatter about the glass's.", "atoms_in_the_cell": {"Ba": 3, "Hf": 13, "O": 65, "Zr": 18}, "structure": {"method": "A learned potential's quench, last relaxed in r²SCAN+rVV10 by our DFT code.", "cubic_cell_side_angstrom": 10.981, "positions_angstrom": {"Ba": [[3.84, 10.26, 1.19], [9.97, 7.07, 3.1], [5.06, 5.27, 10.38]], "Hf": [[7.11, 0.95, 9.68], [8.77, 3.18, 4.64], [8.03, 9.94, 6.8], [0.01, 5.0, 6.3], [3.39, 3.79, 2.48], [0.38, 2.46, 3.05], [6.17, 2.48, 1.23], [9.26, 9.51, 9.93], [9.61, 2.64, 8.41], [5.42, 8.62, 4.84], [1.97, 2.84, 7.73], [9.03, 3.76, 0.58], [6.86, 8.25, 0.99]], "O": [[4.72, 1.6, 5.71], [9.58, 3.5, 2.48], [8.09, 9.98, 0.63], [3.59, 9.99, 5.29], [7.48, 6.32, 8.12], [0.22, 3.86, 7.95], [7.12, 2.18, 5.27], [1.41, 3.37, 1.63], [5.45, 3.49, 2.88], [4.23, 0.91, 3.21], [7.74, 4.81, 4.22], [10.44, 6.32, 7.94], [1.23, 8.59, 7.99], [8.69, 4.21, 9.48], [3.89, 8.37, 3.39], [7.22, 10.03, 8.78], [5.59, 0.71, 0.1], [10.62, 2.88, 10.42], [10.8, 1.12, 1.38], [10.86, 3.69, 4.7], [9.21, 8.98, 5.46], [4.52, 9.16, 8.03], [10.3, 7.74, 10.34], [4.13, 2.81, 0.81], [9.23, 0.62, 9.5], [9.08, 3.79, 6.56], [2.88, 5.22, 0.98], [3.91, 7.21, 5.76], [9.3, 8.84, 8.03], [2.27, 3.12, 9.73], [6.15, 10.46, 5.93], [2.52, 1.11, 6.77], [5.83, 4.67, 6.35], [9.55, 1.4, 3.78], [2.68, 0.59, 10.23], [1.04, 6.72, 5.73], [0.44, 1.48, 8.36], [1.67, 6.06, 9.73], [5.32, 6.86, 1.53], [6.76, 8.13, 6.54], [0.21, 10.02, 10.37], [4.01, 5.48, 3.34], [7.79, 7.69, 10.24], [6.23, 9.74, 3.36], [2.37, 2.87, 3.96], [7.11, 4.35, 1.13], [9.44, 6.37, 5.65], [6.35, 6.89, 4.42], [1.05, 0.64, 3.92], [2.55, 8.17, 0.47], [10.28, 5.35, 0.3], [9.25, 0.43, 6.29], [5.43, 8.51, 10.56], [6.02, 2.89, 10.05], [5.27, 1.04, 8.35], [7.6, 2.06, 8.03], [2.18, 4.48, 6.52], [4.68, 6.48, 8.3], [7.15, 1.3, 2.62], [8.07, 1.9, 0.38], [9.62, 9.87, 2.96], [1.57, 7.27, 3.12], [4.1, 3.35, 7.99], [7.76, 6.85, 2.0], [0.8, 9.33, 5.34]], "Zr": [[8.96, 0.46, 1.91], [7.49, 6.13, 6.05], [6.0, 0.74, 4.18], [6.08, 8.06, 8.7], [0.64, 0.99, 10.31], [10.73, 8.06, 6.73], [1.26, 8.01, 9.87], [1.15, 4.5, 10.83], [9.14, 6.22, 9.4], [4.22, 10.78, 7.11], [3.99, 5.49, 6.77], [2.85, 1.05, 4.69], [2.31, 8.09, 4.8], [10.29, 10.62, 4.71], [4.12, 2.03, 9.89], [6.27, 5.5, 2.88], [3.21, 6.99, 1.98], [5.96, 2.68, 6.96]]}}, "density": {"method": "The volume that VASP's r²SCAN+rVV10 gave after the learned potential's quench.", "known_error": "It was 4% from the measured density (root mean square) in 45 oxide glasses and dense films.", "g_per_cm3": 6.79}, "thermal_conductivity": {"method": "Calculated by the harmonic theory of Allen and Feldman, in r²SCAN+rVV10 without spin, by our plane-wave PAW DFT code. That relaxed the cell's atoms again at its volume, to 0.003 eV/Å, and found its force constants by perturbation theory, at 500 eV and Γ. They were interpolated to 4×4×4 wavevectors, with the long-ranged forces of the Born charges. A mode's diffusivity sums its couplings to the others by the heat flux, and we gave that sum's delta function a Gaussian's standard deviation of 1.1 meV, which is four spacings of the lower half of the modes. The modes have Bose–Einstein statistics, and the structure is frozen at every temperature. Anharmonicity, the long free paths of sound waves, any electrons' heat and a film's interfaces are left out.", "known_error": "It usually reads low, and it failed its check on films. For about 55 bulk oxide glasses at room temperature, it gave a median 0.8 of the measured value, and 0.65 to 1.1 for eight in ten. About a quarter of those were measured as diffusivities, which we multiplied by our own heat capacities. For 19 oxide and nitride films the median was 0.8 too, but that range was 0.5 to 1.6, and it predicted the changes between one laboratory's films no better than assuming none. In–Zn and In–Ga–Zn oxides read 0.45 to 0.75, and no oxide of Hf or Zr could be checked. Other temperatures are nearly unchecked, and the cold values can be much lower still, as Si₃N₄'s was at 100 K.", "cautions": ["Some of these results are doubtful; see the notes after them."], "at_300_k_w_per_m_k": 0.82, "along_x_y_and_z_at_300_k_w_per_m_k": [0.861, 0.781, 0.818], "by_temperature_w_per_m_k": {"100 K": 0.402, "150 K": 0.56, "200 K": 0.677, "250 K": 0.761, "300 K": 0.82, "400 K": 0.893, "500 K": 0.934, "600 K": 0.958}, "notes_on_the_results": {"cautions": ["In this cell, some interpolated modes away from Γ are imaginary, and are left out."]}}, "dielectric_response": {"method": "Perturbation theory in r²SCAN+rVV10 by our DFT code, on a shifted 2×2×2 mesh, with the ions' part from the harmonic modes at Γ. One soft mode can dominate that part in a cell.", "known_error": "These weren't themselves checked against measurements. In 356 oxide cells both constants were a median 2% above those of a method in VASP, whose static constant erred by about 25% against measured oxides. That one was 1.6 to 1.8 times too high for five of nine films with much La or Zr, and only 0.4 to 0.6 of the four highest measured constants, those of Nb₂O₅, SrTa₂O₆, LaLuO₃ and a bismuth borate.", "electronic_dielectric_constant": 4.31, "static_dielectric_constant": 18.1, "mean_born_charges_e": {"Ba": 2.87, "Hf": 4.83, "O": -2.49, "Zr": 5.02}}, "run_times": ["r²SCAN+rVV10 relaxation, perturbation theory with a field and Allen–Feldman sums in our DFT code (99 atoms): 654 s on 16 vCPUs (AMD EPYC)."]}